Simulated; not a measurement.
{"formula": "Tb2Se3", "space_group": "Pnma", "property": "effective masses", "method": {"name": "r²SCAN without spin–orbit coupling or phonons, as the bare bands' conductivity masses, averaged over each edge's carriers at 300 K", "program": "Our DFT code and BoltzTraP2 26.3.1", "known_error": "We have no test with 4f electrons in the core, and in our tests against HSE06 with spin–orbit coupling, r²SCAN's mean masses were 8% off for the electrons of 12 semiconductors and 13% off for the holes of nine, which were mostly too light."}, "notes": ["A carrier's mass is the harmonic mean over directions.", "The distance to the next band is the least at one k-point, among the states within 0.1 eV of the edge.", "Real 4f levels, which are left out, can lie within the gap, and then take the place of a band edge.", "The remaining notes are on the crystal's structure and ground state.", "A real form can lie above another if it is made at high pressure or temperature. DFT can also misrank two forms, as r²SCAN puts rutile above anatase, and hcp Co above bcc.", "Tb is calculated as trivalent, with its 4f electrons held in the core, so their moment and levels are left out. Its PAW file is pslibrary's, regenerated with an added f projector that was set by agreement with VASP."], "structure": {"cell": {"a": 11.151, "b": 4.032, "c": 11.003}, "sites": [["Tb", "4c", 0.0126, 0.25, 0.1871], ["Tb", "4c", 0.1931, 0.25, 0.5023], ["Se", "4c", 0.1188, 0.25, 0.944], ["Se", "4c", 0.2738, 0.25, 0.1953], ["Se", "4c", 0.4547, 0.25, 0.8739]], "relaxed_in": "r²SCAN", "starting_structure": "a calculated one from the Materials Project"}, "values": {"electron_mass_mₑ": 0.43, "electron_masses_by_direction_mₑ": {"along b": 0.35, "along c": 0.45, "along a": 0.52}, "electron_density_of_states_mass_mₑ": 0.43, "effective_density_of_conduction_states_at_300_K_per_cm3": 7.1e+18, "conduction_bottom_at": "Γ", "distance_to_the_next_conduction_band_eV": 0.78, "hole_mass_mₑ": 0.64, "hole_masses_by_direction_mₑ": {"along c": 0.37, "along a": 0.73, "along b": 1.7}, "hole_density_of_states_mass_mₑ": 0.73, "effective_density_of_valence_states_at_300_K_per_cm3": 1.6e+19, "valence_top_at": "Γ", "distance_to_the_next_valence_band_eV": 0.24}, "ground_state": {"method": "r²SCAN", "program": "our DFT code", "energy_above_hull_meV_per_atom": 13, "magnetic_order_without_4f_moments": "none"}, "notes_on_the_results": {"notes": ["The remaining notes are on the crystal's structure and ground state.", "The crystal lies 13 meV per atom above another structure of this formula, one built by analogy with a form of Y₂Se₃, in space group Fddd.", "At its size, the gap in r²SCAN is typically 20 to 40% too narrow, by our tests, and can be under half the real one."]}, "run_times": {"this_property": ["Our DFT code, r²SCAN single point with band energies, 6 runs (20 atoms, 60 k-points): from 21 s (bands at 28 k-points) to 47 s (bands at 320 k-points) on 16 vCPUs (AMD EPYC), summing to 3.6 min.", "BoltzTraP2, band interpolation and Boltzmann transport (20 atoms, 6 bands, 518 irreducible k-points): 8 s on 4 vCPUs (AMD EPYC).", "Together these used 59 vCPU-minutes."]}}